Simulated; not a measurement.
{"film": "amorphous In–Ga–Zn oxide (In:Ga:Zn = 3:1:1)", "defect": "one added H", "method": "Plane-wave PAW DFT in VASP 6.6.1, with the potentials In_d, Ga_d_GW, Zn, O and H, at 450 eV, in a periodic amorphous cell of about 72 metal atoms, made self-consistent at the one k-point (¼, ¼, ¼). Each run begins with a rough one in PBEsol, which in a charged cell gives a BRMIX warning, as it starts from neutral atoms. Every run is a single point at a structure that r²SCAN relaxed in our DFT code, in a cell that a learned potential had quenched. A defect's structure is a minimum from a search about one site. It needn't be the lowest there, nor its charge the stable one. The cell has one defect for about 100 O, and a uniform background cancels any charge. Its O are matched to the perfect film's by the least movement, which also names any vacant site, and a distance from the defect is from the nearest of that site and its H. r²SCAN and LAK are meta-GGAs, and HSE06 is a screened hybrid. A quadrupole coupling, as NMR sees it, is C_Q = eQV_zz/h, where V_zz is the largest principal value in size of the electric field gradient at the nucleus, with the atoms at rest and no spin. η is that tensor's asymmetry, from 0 to 1, and near 1 the sign of C_Q means little. Q is 2.85783 for ²H, −25.58 for ¹⁷O, 772 for ¹¹⁵In, 107 for ⁷¹Ga and 122 for ⁶⁷Zn, in mb (Pyykkö, Mol. Phys. 116, 1328, 2018), the last good to 8%. The cores are frozen, so their polarisation is left out. The atoms described are any H, any hydroxyl's O, the nearest metal to any H on metal and, where electrons are trapped, the nearby metal or pair of metals whose spheres gain most s electrons in r²SCAN. Beside an H, those must also match the metals that hold the electrons in our DFT code. If that leaves no O or no metal, the most changed one is added, which is that within 4 Å whose 1s level the defect moves most, up or down. In, Ga and Zn count as bonded to O within 2.65, 2.35 and 2.5 Å, and to H within 2.45, 2.2 and 2.25, and H to O within 1.3.", "film's_making": "The film is modelled by 8 cubic, periodic and stoichiometric cells of 168 atoms, with no surface and no hydrogen of their own. A learned potential cooled each from a melt, at 10 K/ps from 1,900 to 700 K, at no pressure. r²SCAN relaxed the cells to zero pressure, though a cube keeps a shear stress of about 1 GPa, and aged them: it put a vacancy (neutral, and +2) or a proton at each O, or a hydride beside each metal atom, relaxed, undid that and relaxed again, and kept any form that was over 0.04 eV lower with no O–O or metal–metal bond. A wider search can still find lower ones. A sputtered or ALD film isn't made so, and its structure may differ.", "known_errors": "Against PySCF's r²SCAN with all electrons in 11 small molecules, the gradients at In, Ga and Zn were on average 10 to 12% too small with the usual potentials, and 2 to 4% with semicore ones, which free the next s and p shells. With either they were about 4% too small at O, and 3% too large at H. In four cells of amorphous InGaZnO₄, semicore potentials raised In's by 10%, Ga's by 9% and Zn's by 4%. No value here is corrected for that. In five defects' cells with the usual potentials, a cutoff of 600 eV or four k-points moved an element's in r²SCAN by under 1% on average. No larger cell was tried, and no second code has repeated a film.", "lab_check": "Against seven measured couplings of Zn, Ga and O in crystalline oxides and hydroxides, r²SCAN's median miss was 20%, which misses our bar of 15%, LAK's 20% and HSE06's 18%. r²SCAN's were 20 to 26% too small at three Ga, 43% at the one Zn, and up to 17% too large at three O. With semicore potentials, which we tried afterwards, its median miss was 18%. We found none at In or H, or in a film.", "series": "Quadrupole couplings: added H atoms in amorphous In–Ga–Zn oxide (In:Ga:Zn = 3:1:1)", "cell": {"name": "cell 2, site 159", "atoms_with_no_defect": "In42 Ga14 Zn14 O98", "side_Å": 12.91, "film's_density_g/cm³": 6.27}, "charge": "−1", "hydrogen_is": "a hydroxyl", "atoms_within_4_Å_of_the_defect_or_described_below,_by_their_numbers_in_this_cell,_xyz_in_Å": "H 168: 0.00 0.00 0.00; O 141: 0.67 0.61 -0.38; O 90: -1.25 -0.70 1.26; In 38: 1.51 1.23 1.63; Zn 65: -0.17 2.47 -0.97; In 30: -2.28 1.17 0.98; O 153: -0.48 2.18 1.60; O 159: -1.93 1.65 -1.08; In 22: 2.54 -0.18 -1.22; Zn 62: -2.26 -0.12 -2.11; In 11: -1.71 -2.57 0.35; O 140: -0.25 -2.87 -1.20; O 103: 3.01 -0.95 0.59; In 34: 0.60 -1.87 -2.92; O 85: -0.91 -0.43 -3.45; In 14: -0.74 -1.37 3.26; O 75: 1.80 0.11 -3.14; O 163: -2.91 -1.75 -1.29; O 88: 0.36 0.52 3.62; O 73: 0.94 -2.52 2.73; O 78: 3.30 1.77 -0.97; O 87: 0.75 2.77 -2.68; Zn 69: 2.63 -2.35 1.81", "about_this_form": ["In r²SCAN this form's highest filled level lies over the conduction edge or within 0.3 eV of it, so in a larger cell the band may take its electrons.", "Its H is bonded as at charge +1, and metals nearby trap the two further electrons. Except in Ga-rich films with no In, such forms nearly always lie over their site's form at +1 in HSE06, even with the Fermi level at the conduction edge."], "nuclei": [{"nucleus": "²H of atom 168", "is": "a hydroxyl's H", "neighbours_(and_how_many_O_each_metal_has)": "nearest O at 0.985 and 1.91 Å; its O has Zn at 2.12 Å (4 O), In at 2.20 Å (5 O), In at 2.27 Å (4 O)", "C_Q_MHz": {"r²SCAN": 0.235, "LAK": 0.234, "HSE06": 0.237}, "η": {"r²SCAN": 0.02, "LAK": 0.03, "HSE06": 0.03}}, {"nucleus": "¹⁷O of atom 141", "is": "a hydroxyl's O", "neighbours_(and_how_many_O_each_metal_has)": "Zn at 2.12 Å (4 O), In at 2.20 Å (5 O), In at 2.27 Å (4 O); H at 0.985 Å", "from_the_defect_Å": 0.99, "in_the_perfect_film": "Zn at 1.99 Å (4 O), In at 2.07 Å (5 O), In at 2.09 Å (5 O)", "moved_from_there_Å": 0.23, "in_the_perfect_film_in_r²SCAN": {"C_Q_MHz": 2.6, "η": 0.92}, "C_Q_MHz": {"r²SCAN": -5.41, "LAK": -5.73, "HSE06": -5.48}, "η": {"r²SCAN": 0.26, "LAK": 0.24, "HSE06": 0.31}}, {"nucleus": "¹¹⁵In of atom 38", "is": "a metal with a share of the trapped electrons", "neighbours": "O at 2.21, 2.27, 2.40 and 2.50 Å; nearest metal Zn at 2.63 Å", "from_the_defect_Å": 2.54, "in_the_perfect_film": "O at 2.09, 2.09, 2.14, 2.16 and 2.24 Å; nearest metal Ga at 3.00 Å", "moved_from_there_Å": 1.41, "s_electrons_gained_in_r²SCAN": 0.24, "in_the_perfect_film_in_r²SCAN": {"C_Q_MHz": 265, "η": 0.6}, "C_Q_MHz": {"r²SCAN": -333, "LAK": -347, "HSE06": -350}, "η": {"r²SCAN": 0.52, "LAK": 0.49, "HSE06": 0.51}}], "other_atoms_within_4_Å": {"columns": "the atom (and its neighbours), its distance from the defect in Å, C_Q in MHz in the perfect film in r²SCAN, the same here in r²SCAN, LAK and HSE06, and η here in r²SCAN", "rows": ["O 90 (In3, was In4) 1.91 1.65 3.88 3.58 4.13 0.46", "Zn 65 (4 O) 2.66 21.3 21.6 22.1 21.6 0.68", "In 30 (5 O) 2.74 -254 186 183 196 0.57", "O 153 (In2Ga) 2.75 2.08 3.10 2.92 3.24 0.24", "O 159 (In2Zn2) 2.76 -2.13 1.87 1.80 1.94 0.83", "In 22 (5 O) 2.83 -157 -256 -258 -273 0.40", "Zn 62 (4 O) 3.09 21.9 23.6 24.1 23.9 0.21", "In 11 (6 O) 3.11 -128 -109 -107 -116 0.89", "O 140 (In4) 3.12 3.24 3.14 2.88 3.33 0.17", "O 103 (In2Zn, was In2Zn2) 3.21 -2.38 3.44 3.21 3.80 0.66", "In 34 (6 O) 3.52 185 167 167 180 0.74", "O 85 (In3Zn) 3.59 1.80 2.08 1.86 2.18 0.08", "In 14 (6 O) 3.61 -208 -136 -135 -141 0.86", "O 75 (In3Ga) 3.62 -3.20 -3.60 -3.45 -3.73 0.64", "O 163 (In3Zn) 3.63 1.69 1.90 1.83 1.94 0.45", "O 88 (In2GaZn) 3.67 2.93 1.89 1.88 2.07 0.80", "O 73 (In2GaZn) 3.83 1.94 -2.08 -1.92 -2.22 0.84", "O 78 (In2Zn2) 3.87 2.99 2.69 2.50 2.92 0.87", "O 87 (In3Zn) 3.93 -2.09 2.01 1.82 2.17 0.95", "Zn 69 (5 O) 3.97 22.0 -18.2 -18.5 -19.0 0.75"]}, "run_times": ["r²SCAN ground state, with core levels and field gradients, in VASP, 2 runs (168 to 169 atoms): 606 to 664 s each on 16 vCPUs (AMD EPYC, Intel Xeon).", "LAK ground state, with core levels and field gradients, in VASP (169 atoms): 637 s on 16 vCPUs (Intel Xeon).", "HSE06 ground state, with core levels and field gradients, in VASP (169 atoms): 3,210 s on 16 vCPUs (AMD EPYC)."]}